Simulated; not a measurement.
{"formula": "Ga6Al5", "space_group": "C2/m", "property": "optical response and colour of a metal", "method": {"name": "r²SCAN", "program": "dft", "known_error": "In our tests on 21 metals, its reflectance near 633 nm missed the measured one by 4 percentage points in the median, but by 19 to 28 in copper, TiN and AuAl₂, and in an earlier test by 38 in VN."}, "notes": ["The spectrum is that of independent particles, without local fields or spin–orbit coupling. The free electrons' damping isn't calculated, but taken as 0.1 eV. The transitions between bands are smeared by 0.1 eV, and their lifetimes, which would smooth peaks and dips, are left out.", "A reflectance is a flat surface's at normal incidence, and the colour is that of its mirror reflection in daylight. They and ε are means over polarisations. The film is free-standing and has that mean ε, and the sunlight is AM1.5G. The sphere is far smaller than the wavelength, and a value for a range is a mean over photon energy.", "The lowest plasmon is taken as the first energy at which ε₁ rises through zero with an ε₂ under 2, or under 5 if that zero is sharp. The strongest peak of energy loss can lie far higher. Over 8 eV ε₁ often grazes zero, so the plasmon can be many eV wide, and another zero could have counted. Its energy hasn't been tested against measurement."], "structure": {"cell": {"a": 8.122, "b": 9.825, "c": 4.998, "beta": 104.73}, "sites": [["Ga", "4i", 0.2881, 0, 0.788], ["Ga", "8j", 0.2145, 0.359, 0.6925], ["Al", "2a", 0, 0, 0], ["Al", "4g", 0, 0.2905, 0], ["Al", "4h", 0, 0.1486, 0.5]], "relaxed_in": "r²SCAN", "starting_structure": "a calculated one from the Alexandria database"}, "values": {"unscreened_plasma_energy_of_free_electrons_eV": 8.21, "least_unscreened_plasma_energy_over_polarisations_eV": 6.9, "polarisation_of_plasmon_and_onset": "in the direction in which the crystal conducts best", "lowest_plasmon_eV": 14.37, "interband_onset_eV": null, "reflectance_percent": {"450 nm": 87, "550 nm": 86, "633 nm": 86, "650 nm": 86}, "permittivity_at_633_nm": {"ε1": -46, "ε2": 32}, "interband_ε2": {"0.5 eV": 225, "0.75 eV": 126, "1 eV": 92, "1.25 eV": 71, "1.5 eV": 55, "2 eV": 30, "3 eV": 9.6, "5 eV": 1.7}, "plasmonic_quality_−ε1/ε2_at_633_nm": 1.4, "colour_CIELAB": {"L*": 94, "a*": 0, "b*": -1, "C*": 1}, "sunlight_absorbed_by_an_opaque_piece_percent": 13, "daylight_through_a_10_nm_film_percent": 8, "width_of_hyperbolic_range_eV": 0.0, "absorption_of_a_small_sphere_in_water_um2_per_um3": {"400 to 700 nm": 3.5, "700 to 1350 nm": 1.1}, "mean_interband_ε2_from_800_to_2500_nm": 102}, "ground_state": {"method": "r²SCAN", "program": "dft", "energy_above_hull_meV_per_atom": 100, "magnetic_order": "none"}, "notes_on_the_results": {"notes": ["The free electrons' plasma energy is 8.21 eV (9.1 nearly perpendicular to the ab plane, 8.5 along b and 6.9 at 3° from a). The plasmon is given for light polarised in the direction in which the crystal conducts best. With the transitions between bands, the lowest plasmon lies at 14.37 eV, where that polarisation's ε₁ rises through zero and ε₂, with the free electrons' part, is 0.05.", "For light polarised in the direction in which the crystal conducts best, the ε₂ of the transitions between bands is already over 1 at 0.3 eV, the lowest energy that is looked at, so no onset is given. A clear window, in which it stays under 1 just above the plasmon, is looked for only where the plasmon lies under 5 eV.", "At 633 nm, by axis, ε is −57 + 23i at 3° from c, −48 + 30i along b and −34 + 43i nearly perpendicular to the bc plane. Depending on the polarisation, the reflectance runs from 79 to 91%, a contrast of 12 points.", "The absorption of a small sphere of it in water has no strong, clear peak between 0.5 and 5 eV, but rises to 28 μm² per μm³ by 5 eV. The sphere's plasmon needs ε₁ near −3.5 and a small ε₂."]}, "run_times": {"this_property": ["r²SCAN single point with independent-particle optics (11 atoms, 288 k-points, 106 bands, k·p interpolation between the k-points): 51 s on 16 vCPUs (AMD EPYC)."]}}